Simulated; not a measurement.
{"material": "amorphous Si₈₁Al₁₂B₇ oxide", "family": "silicate glasses and oxynitrides", "design": {"base": "Si", "second": "Al", "second_percent": 12, "third": "B", "third_percent": 7, "fourth": null, "fourth_percent": 0, "nitrogen": 0}, "nominal_atomic_percent": {"Al": 4.13, "B": 2.41, "O": 65.58, "Si": 27.88}, "method": "One cell of this glass, which learned potentials quenched from the melt and DFT then relaxed. One cell's values scatter about the glass's. Springs kept the hot anions from pairing. So fast a quench leaves more disorder than a real glass has, and the composition may really crystallise or unmix. VASP then calculated the cells in r²SCAN+rVV10 at one k-point, without spin. A cell counts as relaxed if no force is over 0.15 eV/Å. A learned potential proposes how the ions follow a strain or a field, and directions in which it slides are pinned. That can leave one cell's modulus a fifth too high. The moduli are Voigt's averages, an upper bound. Neighbours are counted within 1.32 times the cation's usual distance to its three nearest anions, and their means are over the cations. The mean bond length averages each kind of bond's median. The formation energy is from the elements' crystals and molecules, whose runs had their own cutoff and k-meshes, with no correction. The electrons' responses are plain r²SCAN's. The spectrum is of independent electrons on a finer mesh, with the empty bands raised by HSE06's shift. Tauc's line is fitted where α is 30,000 to 200,000 per cm, and no gap is given where it ends well below the cells' lowest transitions. The index is at 633 nm, from ε∞ in a finite field, with that spectrum's dispersion.", "check_against_measurements": {"summary": "Against measurements on dense films and bulk glasses of oxides and oxynitrides, this method's mean error, and its root-mean-square error in a change, were: density 1% low and 5% (45 cases); Young's modulus 18% low and 21% (29 cases); index 1% high and 3% (34 cases); dielectric constant κ 3% low and 37% (76 cases); Tauc gap 13% low and 23% (31 cases, and 1 with no value). Over amorphous materials of all sorts, they were 1% high and 2% for 50 bond lengths, and 1% high and 13% for 53 coordination numbers. No formation energy or thermal conductivity was compared.", "properties": {"density": {"bar": "met", "least_change_taken_as_resolved": "12%"}, "Young's modulus": {"bar": "missed, with an error in a change of 21% (23% among films), against a bar of 11% and 64% for predicting no change", "least_change_taken_as_resolved": "26%"}, "refractive index": {"bar": "missed, with an error in a change of 4.1% among films, against a bar of 3.5% and 19% for predicting no change", "least_change_taken_as_resolved": "7%"}, "dielectric constant κ": {"bar": "missed, with an error in a change of 37% (45% among films), against a bar of 15% and 90% for predicting no change", "least_change_taken_as_resolved": "57%"}, "Tauc gap": {"bar": "missed, with an error in a change of 23%, against a bar of 9% and 39% for predicting no change", "least_change_taken_as_resolved": "26%"}, "mean bond length": {"bar": "missed, with an error in a change of 2.7% among films, against a bar of 2% and 22% for predicting no change", "least_change_taken_as_resolved": "4%"}, "mean coordination number": {"bar": "missed, with an error in a change of 13% (15% among films), against a bar of 10% and 69% for predicting no change", "least_change_taken_as_resolved": "17%"}}}, "atoms_in_the_cell": {"Al": 5, "B": 3, "O": 66, "Si": 27}, "density_g_per_cm3": 2.185, "youngs_modulus_gpa": 60.41, "mean_coordination": 3.886, "mean_bond_length_angstrom": 1.615, "formation_energy_ev_per_atom": -2.962, "static_dielectric_constant": 3.88, "refractive_index": 1.465, "tauc_gap_ev": 7.389, "bulk_modulus_gpa": 30.742, "shear_modulus_gpa": 25.761, "electronic_dielectric_constant": 2.123, "hse06_gap_between_levels_at_gamma_ev": 6.797, "failures": [], "structure_from_the_learned_potential": {"cubic_cell_side_angstrom": 11.527, "positions_angstrom": {"Al": [[9.272, 8.656, 6.392], [1.118, 2.798, 4.194], [1.594, 5.24, 5.99], [11.278, 2.977, 7.432], [6.169, 1.322, 11.273]], "B": [[0.282, 5.572, 8.421], [8.924, 5.795, 5.833], [1.471, 1.163, 6.555]], "O": [[3.614, 3.675, 0.605], [10.757, 5.249, 9.19], [5.724, 7.333, 3.372], [8.101, 9.684, 1.126], [0.017, 2.293, 9.008], [4.974, 4.746, 4.492], [8.009, 6.163, 8.986], [11.108, 10.433, 8.497], [4.151, 9.166, 5.383], [3.591, 7.446, 8.139], [1.105, 6.611, 8.714], [7.2, 1.972, 7.315], [9.525, 5.254, 4.68], [4.858, 2.009, 8.367], [5.997, 9.949, 2.531], [11.123, 9.223, 6.088], [0.096, 1.309, 0.192], [11.424, 3.778, 11.206], [11.105, 5.744, 2.417], [9.351, 6.961, 6.346], [5.975, 6.618, 7.432], [2.563, 1.546, 7.23], [8.743, 7.802, 10.926], [5.278, 8.135, 0.816], [0.454, 4.693, 7.325], [6.918, 2.131, 9.989], [1.725, 6.921, 6.296], [6.372, 4.201, 8.408], [0.452, 1.804, 2.931], [7.929, 5.101, 6.466], [3.691, 8.888, 2.797], [4.431, 5.556, 2.132], [3.36, 6.822, 4.282], [1.725, 9.02, 4.541], [8.84, 9.364, 7.879], [0.943, 8.05, 1.784], [0.721, 2.202, 5.955], [8.652, 0.471, 5.705], [11.373, 7.115, 4.545], [10.956, 9.42, 3.368], [9.109, 5.198, 11.177], [5.563, 9.204, 7.515], [1.978, 5.655, 1.329], [9.711, 2.624, 6.883], [0.838, 10.874, 1.776], [11.428, 6.41, 11.473], [8.613, 9.403, 5.015], [7.998, 11.321, 3.295], [6.684, 6.153, 11.312], [0.573, 4.584, 4.582], [5.512, 7.871, 9.767], [10.578, 9.294, 0.653], [1.012, 11.408, 6.485], [4.656, 2.37, 5.763], [3.042, 4.401, 6.232], [4.021, 6.122, 11.174], [2.818, 3.076, 4.023], [2.456, 1.374, 1.344], [9.122, 10.348, 10.307], [9.048, 0.482, 8.31], [6.385, 10.649, 5.358], [4.491, 1.375, 11.274], [4.406, 11.419, 6.769], [1.67, 9.101, 7.752], [6.926, 0.477, 0.986], [2.117, 2.395, 10.474]], "Si": [[4.174, 1.459, 7.021], [8.118, 6.347, 10.589], [3.894, 3.646, 5.096], [10.676, 5.138, 10.813], [7.263, 10.782, 1.962], [3.474, 5.232, 0.898], [0.493, 2.398, 10.546], [0.619, 6.505, 1.383], [5.165, 7.793, 8.191], [7.098, 5.51, 7.81], [9.122, 9.262, 11.498], [10.94, 5.665, 4.018], [5.348, 7.06, 11.153], [3.188, 2.184, 0.151], [5.16, 10.109, 6.231], [9.484, 10.534, 8.751], [5.226, 8.562, 2.362], [3.213, 8.46, 4.283], [6.367, 2.592, 8.547], [2.057, 7.525, 7.726], [7.918, 10.833, 4.844], [0.079, 9.458, 1.864], [0.906, 0.976, 1.598], [8.68, 1.408, 7.025], [0.51, 10.081, 7.252], [4.673, 6.08, 3.622], [0.164, 8.677, 4.591]]}}, "structure_relaxed_by_dft": {"cubic_cell_side_angstrom": 11.462, "positions_angstrom": {"Al": [[9.202, 8.578, 6.384], [1.107, 2.804, 4.148], [1.591, 5.238, 5.936], [11.205, 2.994, 7.368], [6.195, 1.311, 11.21]], "B": [[0.262, 5.564, 8.355], [8.871, 5.737, 5.81], [1.426, 1.177, 6.519]], "O": [[3.623, 3.647, 0.553], [10.677, 5.215, 9.125], [5.696, 7.32, 3.366], [8.054, 9.562, 1.172], [0.035, 2.27, 8.915], [4.976, 4.73, 4.478], [7.955, 6.072, 8.95], [11.016, 10.361, 8.494], [4.143, 9.086, 5.351], [3.582, 7.418, 8.118], [1.08, 6.604, 8.664], [7.126, 1.944, 7.25], [9.457, 5.217, 4.641], [4.805, 1.967, 8.35], [5.954, 9.941, 2.54], [11.036, 9.167, 6.08], [0.103, 1.271, 0.16], [11.422, 3.747, 11.123], [11.012, 5.715, 2.376], [9.316, 6.886, 6.355], [5.954, 6.606, 7.366], [2.518, 1.555, 7.19], [8.7, 7.725, 10.864], [5.273, 8.116, 0.813], [0.437, 4.698, 7.25], [6.912, 2.142, 9.926], [1.732, 6.915, 6.255], [6.261, 4.177, 8.336], [0.437, 1.81, 2.894], [7.863, 5.043, 6.422], [3.652, 8.861, 2.768], [4.445, 5.516, 2.102], [3.313, 6.773, 4.219], [1.699, 8.997, 4.527], [8.741, 9.325, 7.841], [0.952, 7.997, 1.788], [0.696, 2.223, 5.898], [8.659, 0.429, 5.707], [11.302, 7.081, 4.516], [10.867, 9.382, 3.345], [9.07, 5.124, 11.144], [5.547, 9.186, 7.488], [1.971, 5.59, 1.347], [9.626, 2.648, 6.852], [0.861, 10.806, 1.77], [11.387, 6.372, 11.381], [8.545, 9.296, 4.989], [8.004, 11.257, 3.292], [6.638, 6.082, 11.276], [0.58, 4.576, 4.532], [5.528, 7.834, 9.72], [10.532, 9.232, 0.63], [0.941, 11.371, 6.463], [4.633, 2.359, 5.744], [3.03, 4.396, 6.207], [3.979, 6.116, 11.101], [2.809, 3.079, 3.991], [2.457, 1.371, 1.331], [9.006, 10.29, 10.279], [8.984, 0.511, 8.305], [6.358, 10.621, 5.336], [4.521, 1.332, 11.219], [4.328, 11.345, 6.713], [1.67, 9.088, 7.72], [6.967, 0.467, 0.968], [2.142, 2.323, 10.377]], "Si": [[4.125, 1.447, 6.989], [8.072, 6.267, 10.55], [3.885, 3.638, 5.072], [10.632, 5.088, 10.747], [7.256, 10.717, 1.97], [3.465, 5.194, 0.882], [0.517, 2.354, 10.451], [0.623, 6.46, 1.365], [5.154, 7.77, 8.151], [7.035, 5.466, 7.759], [9.059, 9.183, 11.449], [10.865, 5.637, 3.976], [5.326, 7.025, 11.101], [3.208, 2.145, 0.126], [5.129, 10.06, 6.189], [9.39, 10.483, 8.73], [5.196, 8.549, 2.355], [3.177, 8.416, 4.252], [6.309, 2.572, 8.493], [2.053, 7.511, 7.692], [7.899, 10.753, 4.833], [0.085, 9.401, 1.851], [0.907, 0.967, 1.576], [8.625, 1.408, 6.997], [0.479, 10.038, 7.239], [4.661, 6.052, 3.595], [0.14, 8.647, 4.573]]}}, "run_times": ["melt and quench on the learned potential PET-MAD-S 1.6 (with VASP's single points, to correct its pressure), 6 runs (99 to 101 atoms): 3,811 to 6,598 s each on 4 vCPUs (AMD EPYC, Intel Xeon).", "r²SCAN+rVV10 relaxation in VASP, 6 runs (99 to 101 atoms): 243 to 999 s each on 16 vCPUs (AMD EPYC, Intel Xeon).", "r²SCAN response to a field in VASP, 4 runs (99 to 101 atoms): 670 to 1,862 s each on 16 vCPUs (AMD EPYC, Intel Xeon).", "r²SCAN response to a field in VASP (again, by damped steps, as the Born charges had missed their sum rule), 4 runs (99 to 101 atoms): 1,268 to 2,323 s each on 16 vCPUs (AMD EPYC, Intel Xeon).", "r²SCAN+rVV10 force constants in VASP, 4 runs (99 to 101 atoms): 435 to 704 s each on 16 vCPUs (AMD EPYC, Intel Xeon).", "r²SCAN+rVV10 elastic constants in VASP, 6 runs (99 to 101 atoms): 517 to 1,344 s each on 16 vCPUs (AMD EPYC, Intel Xeon).", "HSE06 levels in VASP, 4 runs (99 to 101 atoms): 112 to 193 s each on 16 vCPUs (AMD EPYC, Intel Xeon).", "r²SCAN optical spectrum in VASP, 4 runs (99 to 101 atoms): 332 to 745 s each on 16 vCPUs (AMD EPYC, Intel Xeon)."]}